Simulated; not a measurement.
{"formula": "Ti3Mo2Pd", "space_group": "P4/mmm", "property": "electric field gradients and quadrupole couplings", "method": {"name": "r²SCAN", "program": "our DFT code", "known_error": "In our tests on 74 crystals, 83 quadrupole couplings of various elements lay typically 10% from the measured ones, and within 25% four times in five, though small ones can be far off."}, "notes": ["The gradients are for atoms at rest. Vzz is the tensor's principal value of largest size. A coupling is the size of eQVzz/h, for the isotope's tabulated quadrupole moment Q (Stone, IAEA, INDC(NDS)-0833, 2021). A site's number counts its element's sites in the structure's order.", "The gradient at Pd is what is left of large parts that cancel. In our repeats of gradients over 0.3 × 10²¹ V/m² that passed our other checks, our DFT code's and VASP's sizes differed by over a quarter at 3 of 36 sites of Pd and 12 of 55 of Pt."], "caution": "Some of these results are doubtful; see the notes after them.", "values": {"sites": {"Ti1": {"Vzz_1e21_V_per_m2": -0.19, "asymmetry": 0.0, "Vzz_axis": "along c (towards a neighbouring Ti)", "isotope": "49Ti", "quadrupole_coupling_size_MHz": 1.11, "highest_NQR_line_MHz": 0.238}, "Ti2": {"Vzz_1e21_V_per_m2": 1.31, "asymmetry": 0.0, "Vzz_axis": "along c", "isotope": "49Ti", "quadrupole_coupling_size_MHz": 7.8, "highest_NQR_line_MHz": 1.67}, "Mo": {"Vzz_1e21_V_per_m2": 4.83, "asymmetry": 0.0, "isotope": "95Mo", "quadrupole_coupling_size_MHz": 2.57, "highest_NQR_line_MHz": 0.771}, "Pd": {"Vzz_1e21_V_per_m2": -8.6, "asymmetry": 0.0, "isotope": "105Pd", "quadrupole_coupling_size_MHz": 137, "highest_NQR_line_MHz": 41.2}}}, "structure": {"cell": {"a": 3.167, "c": 9.378}, "sites": [["Ti", "1a", 0, 0, 0], ["Ti", "2g", 0, 0, 0.3265], ["Mo", "2h", 0.5, 0.5, 0.1691], ["Pd", "1d", 0.5, 0.5, 0.5]], "relaxed_in": "r²SCAN", "starting_structure": "a calculated one from the Alexandria database"}, "ground_state": {"method": "r²SCAN", "program": "our DFT code", "energy_above_hull_meV_per_atom": 41, "magnetic_order": "none"}, "notes_on_the_results": {"notes": ["At Mo and Pd, a coarser mesh of k-points may change the gradient by up to a quarter, or by 0.04 × 10²¹ V/m² where it is small."]}, "run_times": {"this_property": ["Our DFT code, r²SCAN single point with electric field gradients (6 atoms, 3,888 k-points): 10 s on 16 vCPUs (AMD EPYC).", "Our DFT code, r²SCAN single point with electric field gradients (6 atoms, 1,960 k-points): 19 s on 4 vCPUs (AMD EPYC).", "Together these used 3.9 vCPU-minutes."]}}